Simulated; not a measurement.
{"formula": "MgZnTe2", "space_group": "Pmn2_1", "property": "phonon spectrum", "method": {"name": "harmonic phonons by finite displacements in r²SCAN+rVV10", "program": "The DFT code for the forces and phonopy 4.13 for the dynamical matrices, with our own scripts for the force constants, their interpolation and the sums", "known_error": "In our tests of r²SCAN on insulators without moments, the highest optical frequency at Γ, without any longitudinal shift, was typically 1.3% from the measured one (91 crystals) and the entropy at 298 K 1.2% (62), with nine in ten within about 6 and 4%, but one soft polar mode was 30% too low. Those tests had phonopy's usual interpolation, and not this one, which hasn't been tested against measurement. It's least sure for the softest sound waves, which it can make too stiff or too soft, and so for the displacements, above all in layers, chains or molecules."}, "notes": ["The force constants are from frozen waves at 8 distinct wavevectors, on a superlattice that is at least 8 Å across.", "The LO–TO splitting is from Born charges and ε∞ found by perturbation theory with r²SCAN.", "The optical frequencies at Γ are without the shift of the longitudinal modes.", "On a superlattice under 10 Å across the displacements may be off by 5% or more, since it has few of the long waves on which they rest.", "The sums over the modes are given whether or not the crystal survives to each temperature, and leave out anharmonicity and thermal expansion.", "An instability between the calculated wavevectors could be missed, as could a weak one to a uniform strain.", "The Debye temperature is that of a Debye spectrum with the same mean frequency, and can lie far from the usual one, which rests on the sound waves.", "Wavevectors q are in the reciprocal axes of the conventional cell.", "The values leave out spin–orbit coupling.", "The remaining notes are on the crystal's structure and ground state.", "The gap in r²SCAN+rVV10 is typically 20 to 30% too narrow, by our tests.", "With spin–orbit coupling a gap in r²SCAN+rVV10 is usually too narrow, so it needn't be nearer the real one than the gap without."], "values": {"has_imaginary_modes": false, "highest_frequency_cm-1": 286, "optical_frequencies_at_gamma_cm-1": [46, 47, 54, 55, 71, 72, 110, 110, 134, 166, 167, 170, 172, 178, 180, 245, 246, 250, 254, 260, 278], "highest_longitudinal_frequency_at_gamma_cm-1": 286, "frequencies_at_zone_boundary_cm-1": {"q = (0, 1/2, 0)": [24, 31, 36, 46, 52, 55, 62, 69, 79, 81, 120, 133, 166, 167, 172, 173, 177, 188, 245, 246, 249, 264, 266, 285], "q = (0, 0, 1/2)": [39, 39, 40, 40, 47, 47, 48, 48, 89, 89, 129, 129, 166, 166, 173, 173, 183, 183, 248, 248, 252, 252, 282, 282], "q = (1/2, 0, 1/2)": [40, 40, 41, 41, 70, 70, 74, 74, 121, 121, 130, 130, 165, 165, 169, 169, 174, 174, 247, 247, 253, 253, 269, 269], "q = (0, 1/2, 1/2)": [41, 41, 46, 46, 46, 46, 57, 57, 101, 101, 114, 114, 166, 166, 175, 175, 181, 181, 248, 248, 253, 253, 277, 277], "q = (1/2, 0, 0)": [47, 47, 54, 54, 56, 56, 71, 71, 108, 108, 134, 134, 167, 167, 169, 169, 176, 176, 244, 244, 255, 255, 276, 276], "q = (1/2, 1/2, 1/2)": [52, 52, 56, 56, 65, 65, 75, 75, 115, 115, 126, 126, 164, 164, 167, 167, 177, 177, 247, 247, 253, 253, 267, 267], "q = (1/2, 1/2, 0)": [55, 55, 60, 60, 64, 64, 66, 66, 113, 113, 123, 123, 166, 166, 168, 168, 178, 178, 245, 245, 253, 253, 275, 275]}, "dispersion_cm-1": {"(ζ, 0, 0)": {"ζ = 0": [0, 0, 0, 46, 47, 54, 55, 71, 72, 110, 110, 134, 166, 170, 172, 178, 180, 180, 245, 246, 254, 260, 273, 278], "ζ = 1/8*": [15, 22, 35, 52, 52, 55, 62, 67, 68, 112, 112, 132, 166, 171, 172, 177, 178, 181, 245, 245, 257, 259, 273, 275], "ζ = 1/4*": [28, 41, 53, 59, 59, 60, 61, 66, 76, 118, 119, 128, 165, 170, 171, 174, 176, 182, 244, 245, 257, 262, 269, 275], "ζ = 3/8*": [39, 51, 54, 54, 56, 60, 62, 79, 91, 117, 129, 131, 164, 169, 170, 171, 175, 179, 244, 245, 255, 258, 272, 276], "ζ = 1/2": [47, 47, 54, 54, 56, 56, 71, 71, 108, 108, 134, 134, 167, 167, 169, 169, 176, 176, 244, 244, 255, 255, 276, 276]}, "(0, ζ, 0)": {"ζ = 0": [0, 0, 0, 46, 47, 54, 55, 71, 72, 110, 110, 135, 166, 167, 172, 177, 178, 185, 245, 246, 250, 260, 274, 286], "ζ = 1/8*": [7, 11, 18, 43, 49, 54, 57, 66, 76, 102, 115, 134, 166, 167, 172, 176, 178, 186, 245, 246, 250, 261, 273, 286], "ζ = 1/4*": [14, 21, 36, 39, 51, 54, 57, 64, 79, 94, 118, 134, 166, 167, 172, 175, 177, 187, 245, 246, 249, 261, 271, 285], "ζ = 3/8*": [20, 31, 34, 51, 52, 52, 54, 69, 81, 84, 120, 133, 166, 167, 172, 174, 177, 187, 245, 246, 249, 263, 268, 285], "ζ = 1/2": [24, 31, 36, 46, 52, 55, 62, 69, 79, 81, 120, 133, 166, 167, 172, 173, 177, 188, 245, 246, 249, 264, 266, 285]}, "(0, 0, ζ)": {"ζ = 0": [0, 0, 0, 46, 47, 54, 55, 71, 72, 110, 110, 134, 166, 167, 170, 173, 180, 189, 246, 246, 250, 254, 278, 284], "ζ = 1/8*": [13, 14, 24, 45, 46, 54, 55, 66, 67, 113, 114, 132, 166, 167, 171, 172, 181, 189, 246, 247, 249, 254, 278, 284], "ζ = 1/4*": [26, 26, 43, 44, 46, 54, 54, 56, 57, 116, 121, 126, 166, 167, 172, 172, 181, 187, 246, 249, 249, 253, 279, 283], "ζ = 3/8*": [36, 37, 41, 42, 44, 47, 52, 53, 69, 106, 127, 128, 166, 167, 173, 173, 182, 185, 247, 249, 251, 253, 280, 283], "ζ = 1/2": [39, 39, 40, 40, 47, 47, 48, 48, 89, 89, 129, 129, 166, 166, 173, 173, 183, 183, 248, 248, 252, 252, 282, 282]}}, "density_of_states": {"bin_width_cm-1": 20, "percent_of_modes": [0, 4, 18, 12, 2, 7, 6, 0, 23, 2, 0, 0, 16, 9, 1]}, "mean_frequency_cm-1": 144, "mean_frequency_by_element_cm-1": {"Mg": 234, "Zn": 135, "Te": 104}, "debye_temperature_of_the_mean_frequency_K": 277, "widest_gap_cm-1": 52, "branch_groups": [{"branches": 12, "range_cm-1": [0, 135], "kinetic_energy_percent": {"Te": 76, "Zn": 18}}, {"branches": 6, "range_cm-1": [162, 189], "kinetic_energy_percent": {"Zn": 64, "Te": 36}}, {"branches": 6, "range_cm-1": [241, 286], "kinetic_energy_percent": {"Mg": 87, "Te": 12}}], "zero_point_energy_meV_per_atom": 26.8, "vibrational_free_energy_meV_per_atom": {"50 K": 26, "100 K": 20, "200 K": -5, "298 K": -41, "600 K": -194, "1000 K": -456}, "vibrational_entropy_J_per_K_mol_atoms": {"50 K": 6.9, "100 K": 16.3, "200 K": 30.2, "298 K": 39.5, "600 K": 56.4, "1000 K": 69.1}, "isochoric_heat_capacity_J_per_K_mol_atoms": {"50 K": 10.0, "100 K": 17.3, "200 K": 22.3, "298 K": 23.7, "600 K": 24.6, "1000 K": 24.8}, "isochoric_specific_heat_at_298_K_J_per_g_K": 0.275, "mean_on_site_force_constant_N_per_m": {"Mg": 85, "Zn": 82, "Te": 108}, "rms_displacement_along_one_axis_at_298_K_Å": {"Mg": 0.137, "Zn": 0.132, "Te": 0.119}, "rms_displacement_along_one_axis_at_0_K_Å": {"Mg": 0.063, "Zn": 0.051, "Te": 0.042}, "rms_displacement_by_axis_at_298_K_Å": {"Mg": {"a": 0.138, "b": 0.133, "c": 0.139}, "Zn": {"a": 0.132, "b": 0.132, "c": 0.134}, "Te": {"a": 0.12, "b": 0.116, "c": 0.122}}}, "structure": {"cell": {"a": 4.408, "b": 8.892, "c": 6.26}, "sites": [["Mg", "2a", 0, 0.1315, 0], ["Zn", "2a", 0, 0.6169, 0.0024], ["Te", "2a", 0, 0.3843, 0.2641], ["Te", "2a", 0, 0.8656, 0.2341]], "relaxed_in": "r²SCAN+rVV10", "starting_structure": "a calculated one from the Alexandria database"}, "ground_state": {"method": "r²SCAN+rVV10", "program": "dft", "energy_above_hull_meV_per_atom": 15, "magnetic_order": "none"}, "notes_on_the_results": {"notes": ["For the interpolation, each force constant, apart from the dipoles' part, which is summed by Ewald's method, is shared among its pair's periodic images, with weights that fall as the seventh power of their distance, and the shares are then adjusted to meet Born and Huang's conditions of rotational invariance and zero stress. That leaves the modes at the superlattice's own wavevectors as they were calculated.", "The zone's boundary is listed only where a wave doubles the cell. The softest mode there has 69% of its kinetic energy on Te and 29% on Zn, and moves the atoms mostly along a.", "The dispersion's lines are in the reciprocal axes of the conventional cell, and run from Γ up to the wave that doubles the primitive cell. A point with * is interpolated, which is least sure for the lowest branches, and can make a real mode imaginary, or an imaginary one real. At ζ = 0 the longitudinal modes have their shift for that direction. On a superlattice under 10 Å across, a low mode with * can be off by half or more, as one was in our test of HfVGe."]}, "run_times": {"this_property": ["r²SCAN+rVV10 single point, 17 runs (8 atoms, 96 k-points): 25 to 34 s each on 4 vCPUs, summing to 8.0 min.", "r²SCAN+rVV10 single point, 48 runs (16 atoms, 48 k-points): 10 to 18 s each on 16 vCPUs (AMD EPYC), summing to 12 min.", "r²SCAN DFPT permittivity and Born charges with their ground state (8 atoms, 72 k-points, 192-point k-mesh for the density and further k-points of its own for the field's response): 47 s on 16 vCPUs (AMD EPYC).", "phonopy, phonon spectrum and thermal properties from given force constants (8 atoms): 3 s on 4 vCPUs (AMD EPYC).", "phonopy, phonon spectrum and thermal properties from given force constants (8 atoms): 5 s on 1 vCPU (Intel Xeon).", "phonopy, phonon density of states from given force constants (8 atoms): 1 s on 1 vCPU (Intel Xeon).", "phonopy, phonon dispersion from given force constants (8 atoms): 1 s on 1 vCPU (Intel Xeon).", "Together these used 3.9 vCPU-hours."]}}